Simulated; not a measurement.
{"step": "cyclo[C(CH2CH2)CHCHCHCH]* → cyclo[C(CH2CH)CHCHCHCH]* + H*", "face": "Ir(100)", "about": "Part of a network of reactions for the thermal atomic layer deposition of Ir on itself. The slab was cut from the crystal at rev-vdW-DF2's lattice (a = 3.859 Å), and is 7.7 Å thick, with its lowest 60% of atoms held. In rev-vdW-DF2 its surface energy is 22% above that of the lowest face that was tried, (111). In rev-vdW-DF2's tests of this slab with Cl, CO and an adatom, a finer k-mesh than the energies' moved an energy of adsorption by up to 0.009 eV (0.5%), a wider cell (where the site was the same) by 0.02 eV (0.9%), and more held layers by 0.06 eV (3.3%), where the percentages are of those energies' mean size. This face is as it was cut. A real clean Ir(100) takes on a denser, nearly hexagonal top layer, which many adsorbates undo, and which wasn't calculated.", "method": "Plane-wave PAW DFT in our DFT code. rev-vdW-DF2 made the structures and vibrations, from starts that learned potentials proposed, and r²SCAN+rVV10, optB88-vdW and RPBE are single points on those structures. optB88-vdW is close kin to rev-vdW-DF2, so their agreement shows little, and RPBE has no dispersion, so it binds large fragments too weakly. A star marks what is adsorbed. Each fragment is alone in its cell on a clean face, where a film that grows is crowded and rough. Energies are electronic, with no zero-point energy unless they say so. The slab is Ir80, with its lowest 48 atoms held, in a cell of 1.19 nm² by 25 Å, with a dipole correction. Its k-mesh is 2×2 shifted for structures and 3×3 shifted for energies, which are extrapolated from a Gaussian smearing of 0.2 eV. Each energy had a search for lower electronic states. rev-vdW-DF2's also tested for a magnet, and the other methods have spin only where it found one. Wavenumbers are with the slab held still, so by the reduced mass the stretch of a bond to one of its atoms is too low, by up to about half where that atom is much the lighter. Reactants and products are each at their lowest found, and apart, from runs that aren't among those timed here. Atoms count as bonded within 1.22 times the sum of their covalent radii plus 0.1 Å, and hollows of different stacking aren't told apart.", "search": "The learned potential PET-MAD began 18 scans and 40 guesses with the bonds half made, and refined the lowest, which it also tried at 24 other places. Another learned potential climbed from 32 copies of the lowest tops. DFT tried 1 of the lowest paths, and a lower one may exist. Moves between sites and conformers are taken to be faster than the step. One calculator jumped between all these structures, which is the likely cause of any warning on its trajectory's energy.", "known_errors": ["Against 15 barriers of small molecules on Ru, Rh, Ir and NiAl, derived from measurements (three are those of functionals that match molecular beams, one of them RPBE), the mean absolute error was 0.41 eV (46% of the mean size) in rev-vdW-DF2, 0.50 (55%) in r²SCAN+rVV10, 0.35 (39%) in optB88-vdW and 0.16 (18%) in RPBE. On average rev-vdW-DF2 put the 7 from the gas 0.56 eV (77%) too low, the 5 splittings on the surface 0.29 eV (31%) too low and the 3 recombinations 0.28 eV (22%) too high. In rev-vdW-DF2, 29 differences between them of over 0.2 eV (0.87 on average) were 58% off, and 86% had the right sign. So rev-vdW-DF2 missed our pass mark (0.2 eV and 25%, with differences under 50% off and 85% right in sign). RPBE met it. Trends between faces are barely tested. No measured case had a halogen, a precursor or a large ligand, or was on Mo or a silicide.", "A random 162 steps were searched again on PET-MAD alone, about three times as hard and from another seed. In rev-vdW-DF2 its top was over 0.1 eV lower (about 14% of a typical barrier) in 24, and that much higher in 11. Only 10 of the lower ones were converged saddles that lead to the products, and those were at most 0.5 eV lower.", "As a test of the program alone, VASP made r²SCAN+rVV10 single points on the same structures for 1099 steps of smaller fragments without spin. Its barriers differed from our DFT code's by a mean 0.004 eV (0.6% of their mean size), and by at most 0.03."], "outcome": "The top is a saddle that was converged on DFT's forces, with a negative curvature along its mode. DFT relaxations from its two sides gave the structures before and after it. Those could stop at 0.05 eV/Å, so either may be a shelf and no true minimum.", "top_above_the_reactants_eV": {"rev-vdW-DF2": 0.14, "r²SCAN+rVV10": 0.08, "optB88-vdW": 0.22, "RPBE": 0.21, "range": "0.14 eV, 86% of their mean size (0.14 eV without RPBE)"}, "reaction_energy_eV": {"rev-vdW-DF2": -0.5, "r²SCAN+rVV10": -0.61, "optB88-vdW": -0.41, "RPBE": -0.41, "range": "0.20 eV, 41% of their mean size (0.20 eV without RPBE)", "signs": "agree"}, "rates": {"about": "By transition-state theory, at kT/h over the highest in free energy of the top and the two sides, with no tunnelling, diffusion or count of equivalent paths. Where two fragments meet, a constant is per site, and is to be multiplied by both coverages. The adsorbate's atoms vibrate harmonically on a rigid slab, with imaginary modes and those under 50 cm⁻¹ raised to that, which understates the entropy of what is loosely bound.", "°C": [200, 300, 400], "forward": {"rev-vdW-DF2_zero_point_change_to_the_top_eV": -0.12, "rev-vdW-DF2_prefactor_over_the_top_at_300_°C_per_s": "4.8e+12", "log10_rate_constant_per_s": {"rev-vdW-DF2": [12.5, 12.6, 12.6], "r²SCAN+rVV10": [13.0, 13.0, 13.0], "optB88-vdW": [11.6, 11.8, 12.0], "RPBE": [11.7, 11.9, 12.1], "range": [1.4, 1.2, 1.0], "range_without_RPBE": [1.4, 1.2, 1.0]}}, "backward": {"rev-vdW-DF2_zero_point_change_to_the_top_eV": 0.01, "rev-vdW-DF2_prefactor_over_the_top_at_300_°C_per_s": "6.9e+12", "log10_rate_constant_per_s": {"rev-vdW-DF2": [5.9, 7.1, 8.0], "r²SCAN+rVV10": [5.3, 6.7, 7.6], "optB88-vdW": [5.9, 7.1, 8.0], "RPBE": [6.0, 7.3, 8.1], "range": [0.7, 0.6, 0.5], "range_without_RPBE": [0.6, 0.4, 0.4]}}}, "in_rev-vdW-DF2": {"apart": {"cyclo[C(CH2CH2)CHCHCHCH]*": "C to 1 Ir (×6)", "cyclo[C(CH2CH)CHCHCHCH]*": "C to 2 Ir; C to 1 Ir (×5)", "H*": "H to 2 Ir"}, "along_the_path": {"before": {"eV_against_the_top_on_the_structures_mesh": -0.09, "parting_C1–H3_Å": 1.2, "bonded": "C to 2 Ir; H to 1 Ir; C to 1 Ir (×5)"}, "top": {"eV_against_the_top_on_the_structures_mesh": 0.0, "parting_C1–H3_Å": 1.5, "bonded": "C to 2 Ir; H to 1 Ir; C to 1 Ir (×5)"}, "after": {"eV_against_the_top_on_the_structures_mesh": -0.64, "parting_C1–H3_Å": 2.88, "bonded": "C to 2 Ir; H to 2 Ir; C to 1 Ir (×5)"}}, "at_the_top": {"bonds_to_the_slab_Å": {"C1–Ir(s)": [2.07, 2.26], "H3–Ir(s)": [1.65], "C7–Ir(s)": [2.33], "C8–Ir(s)": [2.12], "C10–Ir(s)": [2.16], "C12–Ir(s)": [2.15], "C14–Ir(s)": [2.21]}, "own_bonds_Å": {"C1–C4": 1.53, "C4–C7": 1.51, "C7–C8": 1.48, "C8–C10": 1.5, "C10–C12": 1.51, "C7–C14": 1.44, "C12–C14": 1.48}, "bader_charge_e": -0.29, "bader_charges_e": {"C1": -0.22, "C4": 0.07, "C7": -0.08, "C8": -0.1, "C10": -0.1, "C12": -0.09, "C14": -0.09}, "work_function_eV": {"clean": 5.81, "with_it": 4.62}, "d_band_centre_of_the_bonded_atoms_when_clean_eV": -2.02, "largest_move_of_a_slab_atom_Å": 0.14, "wavenumbers_cm-1": "698i 127 146 159 302 315 334 388 433 446 500 527 591 617 704 742 811 824 837 870 887 898 926 943 963 1011 1022 1107 1125 1165 1206 1214 1249 1284 1297 1364 1402 1972 2876 2945 2966 3001 3021 3026 3079", "structure_Å": "C1 0.00 0.00 1.75; H2 0.08 -0.95 2.30; H3 -1.50 -0.11 1.78; C4 0.21 1.18 2.70; H5 -0.49 1.10 3.55; H6 1.22 1.05 3.11; C7 0.10 2.57 2.12; C8 -1.19 3.29 2.03; H9 -2.03 2.93 2.64; C10 -0.90 4.76 2.00; H11 -1.48 5.40 2.68; C12 0.60 4.91 2.04; H13 1.03 5.70 2.67; C14 1.17 3.54 2.13; H15 2.14 3.36 2.60; Ir(s) -1.57 -0.06 0.13; Ir(s) 1.20 -0.06 0.06; Ir(s) 1.24 2.68 0.10; Ir(s) -1.56 2.72 0.02; Ir(s) -1.52 5.41 0.04; Ir(s) 1.20 5.42 0.04"}}, "run_times": ["a search for a fragment's poses with the learned potential PET-MAD (95 atoms): 847 s on 16 vCPUs (Intel Xeon).", "a search for a step's saddles with the learned potential PET-MAD (95 atoms): 1,296 s on 16 vCPUs (AMD EPYC).", "rev-vdW-DF2 search for a saddle and its ends in our DFT code, with the learned potential PET-MAD choosing the steps (95 atoms): 962 s on 16 vCPUs (Intel Xeon).", "rev-vdW-DF2 relaxation of a slab in our DFT code (80 atoms): 58 s on 16 vCPUs (Intel Xeon).", "rev-vdW-DF2 single point on a slab in our DFT code, with a search for lower electronic states, 3 runs (80 to 95 atoms): 29 to 641 s each on 16 vCPUs (AMD EPYC, Intel Xeon).", "r²SCAN+rVV10 single point on a slab in our DFT code, with a search for lower electronic states, 2 runs (80 to 95 atoms): 193 to 389 s each on 16 vCPUs (AMD EPYC).", "optB88-vdW single point on a slab in our DFT code, with a search for lower electronic states, 2 runs (80 to 95 atoms): 49 to 83 s each on 16 vCPUs (AMD EPYC).", "RPBE single point on a slab in our DFT code, with a search for lower electronic states, 2 runs (80 to 95 atoms): 56 to 67 s each on 16 vCPUs (AMD EPYC).", "searches for saddles and their ends with a learned potential, and not DFT (95 atoms): 13 s on one shared H100.", "rev-vdW-DF2 force constants of an adsorbate by finite differences in our DFT code, 3 runs (95 atoms): 874 to 2,489 s each on 16 vCPUs (AMD EPYC, Intel Xeon)."]}